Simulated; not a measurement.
{"formula": "U2Ru3Si5", "space_group": "C2/c", "property": "Mössbauer parameters", "of": {"nucleus": "99Ru"}, "method": {"name": "r²SCAN", "program": "dft", "known_error": "In our tests its isomer shifts missed 11 measured ones by 0.06 mm/s on average, of a range of 1.9."}, "notes": ["The parameters are for atoms at rest. Velocities are for the γ ray of 89.4 keV. The coupling is eQVzz, for the excited level's tabulated quadrupole moment Q of +231 mb (Stone, IAEA, INDC(NDS)-0833, 2021). A site's number counts its element's sites in the structure's order.", "The hyperfine field rests on the calculated magnetic order, leaves out its orbital and dipolar parts, which can be as large, and isn't given as a value. In our tests on two oxides, with parallel spins, it was 0.9 and 2.9 times the measured one.", "The isomer shift is against Ru metal, from the density at the nucleus by a straight line that is fitted to the measured shifts of 11 sites. Four of those are complex ions, which we calculated in salts of our own choice. We haven't compared this nucleus's calculated couplings with measured ones.", "Spin–orbit coupling is left out, which can move the gradients at and beside U. In our tests it moved some heavy elements' by next to nothing, and Bi's in Bi₂Se₃ by over half.", "The gradients are those of the magnetic state, whose order, uneven filling of the orbitals or slight distortion can give a site a gradient or an asymmetry that the structure's symmetry forbids.", "The remaining notes are on the crystal's structure and ground state.", "A partly filled 5f shell has several states in r²SCAN, and a calculation can end in one that is up to 0.1 eV per atom above the lowest, with another gap and another ranking of the magnetic orders. In our tests, r²SCAN's volumes for metals with moments on uranium ran from 4% too small to 7% too large.", "DFT can miss strong correlation in the 5f bands of uranium, so the real states at the Fermi level may be quite different.", "r²SCAN can give a metal moments that are too large, or that the real one lacks, and can choose the wrong order."], "caution": "The crystal's structure or ground state is in some doubt; see the notes after the results.", "structure": {"cell": {"a": 11.121, "b": 11.883, "c": 5.693, "beta": 119.15}, "sites": [["U", "8f", 0.2299, 0.1363, 0.2383], ["Ru", "4e", 0, 0.4998, 0.25], ["Ru", "8f", 0.0999, 0.145, 0.626], ["Si", "4e", 0, 0.0092, 0.25], ["Si", "4e", 0, 0.2831, 0.25], ["Si", "4e", 0, 0.7059, 0.25], ["Si", "8f", 0.1629, 0.4024, 0.1593]], "relaxed_in": "r²SCAN", "starting_structure": "a calculated one from the Materials Project"}, "values": {"sites": {"Ru1": {"isomer_shift_mm_per_s": -0.3, "quadrupole_coupling_mm_per_s": 0.29, "Vzz_1e21_V_per_m2": 3.75, "asymmetry": 0.42, "Vzz_axis": "along b (towards a neighbouring Si)", "contact_hyperfine_field_T": null}, "Ru2": {"isomer_shift_mm_per_s": -0.15, "quadrupole_coupling_mm_per_s": -0.27, "Vzz_1e21_V_per_m2": -3.45, "asymmetry": 0.57, "Vzz_axis": "at 12° to its shortest bond (to Si)", "contact_hyperfine_field_T": null}}, "mean_isomer_shift_mm_per_s": -0.2}, "ground_state": {"method": "r²SCAN", "program": "dft", "energy_above_hull_meV_per_atom": 0, "magnetic_order": "antiferromagnetic"}, "notes_on_the_results": {"notes": ["At Ru1 the calculation gives a contact hyperfine field of zero.", "At Ru2 the calculation gives a contact hyperfine field of size 1.4 T.", "By Löwdin's projections, Ru1's d orbitals hold 7.48 electrons, and dxy + dx²−y² − (dxz + dyz)/2 − dz² is +0.05, with z along the axis of Vzz; Ru2's d orbitals hold 7.46 electrons, and dxy + dx²−y² − (dxz + dyz)/2 − dz² is −0.12, with z along the axis of Vzz. These counts move charge from anions to cations, so they compare only between sites with like neighbours, and to about 0.03 electron. A positive imbalance makes Vzz more positive, but uneven p orbitals, which aren't counted, often outweigh it.", "The remaining notes are on the crystal's structure and ground state.", "The ground state's moments on uranium are the spins alone, without the orbital moments that spin–orbit coupling brings. The real moments on uranium, and their order, may be quite different, and in many such metals they vanish."]}, "run_times": {"this_property": ["r²SCAN single point with electric field gradients, 2 runs (20 atoms, spin-polarised): 7.1 min (288 k-points) and 16 min (576 k-points) on 16 vCPUs (AMD EPYC).", "r²SCAN single point (20 atoms, 288 k-points, spin-polarised): 8.0 min on 16 vCPUs (AMD EPYC).", "Together these used 8.4 vCPU-hours."]}}